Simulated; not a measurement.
{"formula": "Ca5MgSe6", "space_group": "C2/m", "property": "electric field gradients and quadrupole couplings", "method": {"name": "r²SCAN+rVV10", "program": "dft", "known_error": "In our tests on 74 crystals, 83 quadrupole couplings of various elements lay typically 10% from the measured ones, and within 25% four times in five, though small ones can be far off."}, "notes": ["The gradients are for atoms at rest. Vzz is the tensor's principal value of largest size. A coupling is the size of eQVzz/h, for the isotope's tabulated quadrupole moment Q (Stone, IAEA, INDC(NDS)-0833, 2021). A site's number counts its element's sites in the structure's order.", "The remaining notes are on the crystal's structure and ground state.", "The gap in r²SCAN+rVV10 is typically 20 to 30% too narrow, by our tests."], "values": {"sites": {"Ca1": {"Vzz_1e21_V_per_m2": 1.24, "asymmetry": 0.37, "isotope": "43Ca", "quadrupole_coupling_size_MHz": 1.22, "highest_NQR_line_MHz": 0.258}, "Ca2": {"Vzz_1e21_V_per_m2": -0.61, "asymmetry": 0.1, "isotope": "43Ca", "quadrupole_coupling_size_MHz": 0.607, "highest_NQR_line_MHz": 0.13}, "Ca3": {"Vzz_1e21_V_per_m2": 0.22, "asymmetry": 0.19, "isotope": "43Ca", "quadrupole_coupling_size_MHz": 0.215, "highest_NQR_line_MHz": 0.046}, "Mg": {"Vzz_1e21_V_per_m2": -0.081, "asymmetry": 0.2, "Vzz_axis": "towards a neighbouring Se", "isotope": "25Mg", "quadrupole_coupling_size_MHz": 0.388, "highest_NQR_line_MHz": 0.116}, "Se1": {"Vzz_1e21_V_per_m2": 4.78, "asymmetry": 0.26}, "Se2": {"Vzz_1e21_V_per_m2": 4.54, "asymmetry": 0.13}}}, "structure": {"cell": {"a": 7.151, "b": 12.388, "c": 7.148, "beta": 109.49}, "sites": [["Ca", "2a", 0, 0, 0], ["Ca", "4g", 0, 0.3319, 0], ["Ca", "4h", 0, 0.1663, 0.5], ["Mg", "2d", 0, 0.5, 0.5], ["Se", "4i", 0.2591, 0, 0.7428], ["Se", "8j", 0.2426, 0.3386, 0.7437]], "relaxed_in": "r²SCAN+rVV10", "starting_structure": "a calculated one from the Alexandria database"}, "ground_state": {"method": "r²SCAN+rVV10", "program": "dft", "energy_above_hull_meV_per_atom": 19, "magnetic_order": "none"}, "run_times": {"this_property": ["r²SCAN+rVV10 single point with electric field gradients (12 atoms, 135 k-points): 9 s on 16 vCPUs (AMD EPYC)."]}}